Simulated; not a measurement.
{"formula": "FrV(SO4)2", "space_group": "P-3", "property": "band gap", "method": {"name": "HSE06, without phonons or spin–orbit coupling, but for the values that name the coupling", "program": "dft", "known_error": "In our tests on seven magnetic oxides of Ti or V, HSE06's gap was 0.9 to 2.2 eV wider than the measured one."}, "notes": ["The least direct gap is taken within one spin.", "Excitations within a partly filled d shell can absorb light far below this gap.", "That is with the moments along c, and is only an estimate, since a magnet's band edges may be other states in the two methods.", "The remaining notes are on the crystal's structure and ground state.", "Nearly all the compounds of Fr from which the hull is built are copies of like elements' compounds, so a missing competing phase is likelier than usual.", "r²SCAN+U can choose the wrong magnetic order, or give one to a crystal that really has none."], "caution": "The crystal's structure or ground state is in some doubt; see the notes after the results.", "values": {"band_gap_eV": 3.22, "gap_type": "indirect", "valence_top_at": "L", "conduction_bottom_at": "Γ", "least_direct_gap_eV": 3.45, "least_direct_gap_at": "L", "band_gap_with_spin_orbit_eV": 3.22, "sizes_of_the_largest_moments_within_atomic_spheres_μB": {"V": 1.58}}, "structure": {"cell": {"a": 4.91, "c": 9.076}, "sites": [["Fr", "1a", 0, 0, 0], ["V", "1b", 0, 0, 0.5], ["S", "2d", "1/3", "2/3", 0.3156], ["O", "2d", "1/3", "2/3", 0.1554], ["O", "6g", 0.0726, 0.3618, 0.3704]], "relaxed_in": "r²SCAN+U (U = 1 eV on V)", "starting_structure": "a guess, made by putting other elements into another crystal's structure, with its cell estimated from like compounds, by learned potentials and a fit to DFT's volumes"}, "ground_state": {"method": "r²SCAN+U", "program": "dft", "energy_above_hull_meV_per_atom": 0, "band_gap_eV": 1.56, "band_gap_with_spin_orbit_eV": 1.55, "magnetic_order": "ferromagnetic", "kind_of_order_is_decided_in_this_method": false}, "notes_on_the_results": {"notes": ["Both edges belong to the majority spin.", "Spin–orbit coupling doesn't change the gap in r²SCAN+U on this structure, and so is taken not to change HSE06's.", "The remaining notes are on the crystal's structure and ground state.", "The magnetic order is undecided, since the lowest states are too close to rank with confidence."]}, "run_times": {"this_property": ["HSE06 single point with band energies (12 atoms, 48 k-points, bands at 2 k-points, spin-polarised): 40 s on 16 vCPUs (Intel Xeon)."]}}